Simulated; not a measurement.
{"formula": "YInBi", "space_group": "I4/mmm", "property": "plasma frequency and Fermi velocity", "method": {"name": "r²SCAN+rVV10", "program": "The DFT code and BoltzTraP2 26.3.1", "known_error": "In our tests on 28 metals, its plasma frequencies missed the measured ones by 13% in the median and were mostly too high, most of all in the magnets Fe and FeSn, at 1.7 and 2.6 times the measured."}, "notes": ["BoltzTraP2 interpolated the bands from 739 irreducible k-points. The sums over the Fermi surface are at 300 K, without spin–orbit coupling. The plasma frequency is Drude's, unscreened. All electrons are taken to have one mean free path λ, which isn't calculated. Correlations that make electrons heavier are left out."], "values": {"plasma_frequency_eV": 3.82, "rms_fermi_velocity_1e5_m_per_s": 5.82, "resistivity_times_mean_free_path_1e-16_ohm_m2": 22.4, "lowest_plasma_frequency_eV": 3.77, "highest_plasma_frequency_eV": 3.92, "resistivity_times_mean_free_path_along_best_axis_1e-16_ohm_m2": 21.4, "resistivity_times_mean_free_path_along_worst_axis_1e-16_ohm_m2": 22.9}, "structure": {"cell": {"a": 4.596, "c": 15.966}, "sites": [["Y", "4e", 0, 0, 0.14], ["In", "4c", 0, 0.5, 0], ["Bi", "4e", 0, 0, 0.3395]], "relaxed_in": "r²SCAN+rVV10", "starting_structure": "a calculated one from the Alexandria database"}, "ground_state": {"method": "r²SCAN+rVV10", "program": "dft", "energy_above_hull_meV_per_atom": 121, "magnetic_order": "none"}, "notes_on_the_results": {"notes": ["The plasma frequency is 3.77 eV in the ab plane and 3.92 along c, with a root mean square of 3.82. On their own k-mesh, these sums have 0.46 states per eV and atom at the Fermi level.", "The resistivity times λ is 22.9 × 10⁻¹⁶ Ω m² in the ab plane and 21.4 along c, with a harmonic mean of 22.4."]}, "run_times": {"this_property": ["r²SCAN+rVV10 single point with band energies, 2 runs (6 atoms, 288 k-points): 6 s (bands at 48 k-points) and 7 s (bands at 117 k-points) on 4 vCPUs (AMD EPYC).", "r²SCAN+rVV10 single point with band energies, 5 runs (6 atoms, 288 k-points): from 6 s (bands at 278 k-points) to 12 s (bands at 739 k-points) on 16 vCPUs (AMD EPYC), summing to 41 s.", "BoltzTraP2, band interpolation and Boltzmann transport, 4 runs (6 atoms, 4 bands): from 6 s (48 irreducible k-points) to 9 s (739 irreducible k-points) on 4 vCPUs (Intel Xeon), summing to 27 s.", "Together these used 14 vCPU-minutes."]}}